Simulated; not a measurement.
{"formula": "NaZnPO4", "space_group": "P2_1/c", "property": "point defect", "of": {"defect": "Na on Zn's site"}, "method": {"name": "r²SCAN supercell at one k-point, searched from several starting structures in PBEsol, corrected for its size, and set against HSE06's band edges", "program": "VASP 6.6.1, with our DFT code for the band edges and the permittivity, and pydefect 0.10.1 for the correction", "known_error": "This sort of defect wasn't checked systematically, but donors' levels deeper than 0.1 eV were 0.4 eV from measured ones on average, and anion vacancies' 0.6 eV, and localised holes were up to 0.8 eV too deep; formation energies were 0.5 eV off for Schottky and Frenkel pairs, nearly all in halides, and a like calculation of neutral oxygen vacancies was 0.8 eV off."}, "notes": ["Charges from +3 to −1 were calculated, in a supercell of 112 atoms whose images lie 12.4 Å apart. There, at one mean-value k-point, away from Γ, VASP relaxed 15 defect structures with PBEsol, and then, with r²SCAN, the best at each charge that the defect held. A relaxation stops, often at its first step in the second functional, once it is predicted to gain under 4 meV more in the first or 8 meV in the second, and that gain is counted. One that runs out of steps may have up to 50 meV left. The size correction (after Kumagai and Oba) uses a static permittivity of 4.7 to 5.8 by axis.", "The remaining notes are on the crystal's structure and ground state.", "The gap in r²SCAN is typically 20 to 30% too narrow, by our tests."], "caution": "Some of these results are doubtful; see the notes after them.", "structure": {"cell": {"a": 5.201, "b": 9.957, "c": 8.991, "beta": 124.95}, "sites": [["Na", "4e", 0.2007, 0.1164, 0.4841], ["Zn", "4e", 0.3019, 0.6699, 0.5068], ["P", "4e", 0.4202, 0.0983, 0.2195], ["O", "4e", 0.1126, 0.1265, 0.202], ["O", "4e", 0.3055, 0.6441, 0.087], ["O", "4e", 0.4164, 0.1745, 0.0701], ["O", "4e", 0.4724, 0.553, 0.714]], "relaxed_in": "r²SCAN", "starting_structure": "a calculated one from the Materials Project"}, "values": {"host_band_gap_eV": 5.87, "stable_charges": [0, -1], "further_charges_may_be_stable": true, "transition_levels": [{"charges": "0/-1", "above_valence_band_eV": 1.93, "below_conduction_band_eV": 3.94, "kind": "hole localised at the defect"}], "formation_energy_with_fermi_level_at_valence_band_top_eV": {"0": 1.55, "-1": 3.48}, "formation_energy_with_fermi_level_in_mid_gap_eV": 0.55, "growth_for_these_energies": {"favours_the_defect": "most", "chemical_potentials_from_elements_at_0_K_eV": {"Na": -2.73, "Zn": -2.37}, "in_equilibrium_with": ["O₂ gas at 1000 K and 1 bar", "solid Na₄P₂O₇ from the Materials Project"]}, "opposite_growth": {"chemical_potentials_from_elements_at_0_K_eV": {"Na": -2.04, "Zn": 0.0}, "in_equilibrium_with": ["elemental Zn", "solid Na₂Zn₅(PO₄)₄ from the Materials Project"], "adds_to_formation_energy_eV": 1.68}, "unpaired_electrons": {"0": 1, "-1": 0}, "capture_of_a_carrier": {"charge_before": 0, "captures": "electron", "zero_phonon_line_eV": 3.94, "relaxation_energy_eV": 1.34, "mean_phonon_energy_meV": 81, "huang_rhys_factor": 16.6, "classical_barrier_to_nonradiative_capture_eV": 1.27, "emission_peak_if_radiative_eV": 2.6, "emission_width_at_300_K_eV": 0.81}}, "ground_state": {"method": "r²SCAN", "program": "our DFT code", "energy_above_hull_meV_per_atom": 0, "magnetic_order": "none"}, "notes_on_the_results": {"notes": ["Aligned by the mean electrostatic potential, HSE06's valence-band top lies 0.89 eV below r²SCAN's, and its conduction-band bottom 0.39 eV above r²SCAN's, whose gap is 4.58 eV with the supercell's settings. Unless it is said below, a deep level stays put while those edges move, so its depth changes by that edge's shift.", "At the level (0/−1) the hole is localised on a single O (one with 2 Na and 1 P neighbours). Its energy is taken from the orbital that it empties, in the distorted cell with that orbital filled, since r²SCAN would spread it out, and moves with the valence-band top from r²SCAN to HSE06. It isn't known whether the defect can turn positive, since no starting structure put a second hole into the first one's distortion.", "At a charge of −1, it has 4 O at 2.14 to 2.24 Å, where Zn had 4 O at 1.93 to 1.98 Å. At a charge of 0 the defect has the localised hole. 68% of its orbital is on one O, with 22% on another O nearby. The first O's bond to P, of 1.50 Å, lengthens by 0.07 Å, and its 2 bonds to Na, of 2.14 to 2.21 Å, lengthen by between 0.11 and 0.18 Å.", "At a charge of 0 the defect can capture an electron from the conduction-band bottom, which frees 3.94 eV. The atoms then move, by 2.7 amu^½ Å in mass-weighted distance, and give 1.34 eV to phonons, so the emission peaks at 2.60 eV. Of that relaxation, 0.38 eV is the correction for the cell's size, mostly for the ions' polarisation beyond it. The motion and its forces are only those within the cell. By the forces that set off that motion, the phonons' mean energy is 81 meV, and so the Huang–Rhys factor is 17. That makes the band 0.77 eV wide at half its height in the cold, and 0.81 eV at 300 K. The two states' parabolas cross 1.3 eV up, which is the classical barrier to capture without light. Any error in HSE06's gap passes into these energies. Stiff modes rule the phonons' mean energy, so the Huang–Rhys factor is a lower bound. In our tests in GaN, this method's emission peaks were 0.15 to 0.9 eV too low.", "By this method a hole also traps itself in the perfect crystal, by 0.78 eV, so no more than the rest of its depth binds it to the defect.", "O₂ is taken as no richer than at 1000 K and 1 bar, and all else is at 0 K. With the Fermi level less than 2.39 eV below the conduction-band bottom its energy is below zero, so it would form until it had pushed the Fermi level back.", "Only the nearest neighbours are listed, so longer bonds may be left out. HSE06 often makes so wide a gap too narrow, by a few tenths of an eV or, in the widest, by over 2 eV, so levels may lie further from one edge or both than is given, and one just inside the true gap may be missed. The edges' error also passes into the formation energies of charged states, and of those with a shallow or localised carrier.", "Another form of this crystal is 1 meV per atom lower, so this one may be unstable to a distortion that this supercell can't hold."]}, "run_times": {"this_property": ["Our DFT code, r²SCAN single point (28 atoms, 24 k-points): 13 s on 4 vCPUs (AMD EPYC).", "Our DFT code, HSE06 single point with band energies (28 atoms, 12 k-points, bands at 2 k-points): 97 s on 16 vCPUs (AMD EPYC).", "Our DFT code, r²SCAN single point with band energies (28 atoms, 72 k-points, bands at 4 k-points): 10 s on 16 vCPUs (AMD EPYC).", "Our DFT code, r²SCAN DFPT Γ-point phonons, permittivity and Born charges with their ground state (28 atoms, 24 k-points, further k-points of its own for the field's response): 45 s on 16 vCPUs (AMD EPYC).", "pydefect, finite-size charge corrections, 23 runs: 2 to 3 s each on 4 vCPUs (AMD EPYC), summing to 54 s.", "Its runs, timed or not, include those on the perfect crystal, and any on an element, but not those behind its hull of competing phases."]}}